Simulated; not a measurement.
{"material": "amorphous Mo₇₄Si₂₆", "nominal_atomic_percent": {"Mo": 74.0, "Si": 26.0}, "how_its_cells_were_made": "The learned potential PET-MAD-S 1.6 cooled 6 melts of about 100 atoms (starting temperature 2300 to 2700 K) at 25 to 29 K/ps, with its pressure corrected to DFT's, to 45% of their starting temperature, and then to 300 K in a few ps. VASP, in r²SCAN at one k-point, without spin, then relaxed each glass's atoms and volume at 0 K. So fast a quench leaves more disorder than a real glass has, and the composition may really crystallise or unmix.", "cell": "Number 3 of 6. One cell's values scatter about the glass's.", "atoms_in_the_cell": {"Mo": 74, "Si": 26}, "structure": {"method": "A learned potential's quench, relaxed in r²SCAN by VASP.", "cubic_cell_side_angstrom": 11.481, "positions_angstrom": {"Mo": [[2.14, 2.6, 0.74], [4.94, 6.54, 3.31], [6.69, 2.36, 1.97], [9.4, 6.43, 5.07], [6.73, 10.84, 9.11], [6.24, 8.3, 9.78], [6.67, 3.51, 10.93], [5.29, 0.14, 2.6], [7.5, 1.87, 7.48], [4.06, 3.82, 9.95], [0.97, 9.06, 5.65], [2.79, 8.11, 7.78], [8.76, 3.84, 3.65], [1.45, 8.9, 0.95], [5.28, 9.57, 6.82], [5.35, 5.41, 5.98], [4.58, 4.65, 0.9], [2.97, 4.77, 5.06], [8.57, 1.63, 9.8], [3.87, 7.53, 5.48], [1.03, 6.44, 6.38], [10.32, 10.85, 4.37], [10.74, 2.26, 4.65], [6.92, 7.61, 5.64], [5.69, 3.86, 3.82], [11.07, 2.66, 10.82], [0.62, 6.29, 1.54], [7.62, 6.21, 7.94], [7.63, 1.57, 4.46], [7.67, 10.59, 6.04], [7.98, 6.27, 11.19], [9.83, 8.67, 6.41], [1.99, 9.65, 9.95], [8.9, 3.46, 0.61], [5.63, 7.35, 0.76], [7.94, 10.96, 2.66], [3.8, 9.09, 2.41], [0.14, 0.65, 2.19], [6.17, 4.02, 8.18], [9.28, 7.89, 9.52], [7.75, 7.74, 2.39], [0.09, 5.11, 4.13], [2.52, 4.71, 2.51], [3.75, 1.57, 4.81], [5.94, 9.2, 3.92], [4.15, 10.26, 0.04], [1.68, 2.63, 3.71], [8.37, 9.56, 11.48], [1.57, 1.62, 7.06], [3.54, 7.36, 10.4], [6.95, 0.57, 0.09], [10.86, 8.0, 3.53], [9.84, 4.3, 6.49], [0.22, 4.59, 8.74], [0.15, 9.0, 8.2], [10.23, 7.78, 0.61], [4.77, 0.63, 7.31], [0.36, 0.31, 9.34], [3.27, 0.86, 9.44], [0.64, 7.06, 9.85], [1.29, 0.3, 4.84], [3.43, 10.16, 4.83], [2.74, 0.22, 2.32], [9.3, 10.77, 8.62], [2.03, 7.26, 3.68], [9.04, 4.37, 9.26], [9.48, 5.79, 2.18], [4.44, 1.51, 0.22], [10.54, 2.18, 7.93], [2.39, 10.68, 7.35], [11.26, 3.57, 1.92], [1.77, 4.93, 11.17], [3.19, 3.67, 7.37], [9.8, 0.36, 0.17]], "Si": [[10.89, 9.68, 10.56], [6.23, 9.68, 1.3], [0.8, 3.8, 6.18], [9.3, 1.66, 2.46], [5.17, 7.15, 7.8], [7.47, 3.96, 5.87], [6.99, 5.02, 1.73], [4.3, 9.91, 9.05], [9.34, 0.88, 6.21], [1.68, 2.72, 9.48], [7.24, 5.79, 4.04], [5.35, 2.83, 6.11], [2.59, 5.72, 8.69], [7.68, 8.84, 7.82], [3.12, 6.85, 1.32], [10.28, 6.48, 7.74], [1.24, 9.8, 3.27], [10.22, 9.91, 1.95], [5.76, 1.7, 9.47], [8.59, 9.05, 4.27], [5.66, 11.44, 5.03], [10.54, 5.28, 11.15], [5.72, 5.82, 10.04], [11.29, 11.13, 6.86], [4.03, 2.52, 2.49], [1.78, 0.14, 0.04]]}}, "density": {"method": "The volume that VASP's r²SCAN gave after the learned potential's quench.", "known_error": "Against 31 measured amorphous metals it was 3% high on average, and its root-mean-square error in a change was 9%.", "g_per_cm3": 8.59}, "resistivity": {"method": "Calculated by the Kubo–Greenwood formula, in r²SCAN without spin, by our plane-wave PAW DFT code, at 500 eV on a shifted 3×3×3 mesh. The formula's delta function is broadened to a half-width of 0.1 eV at 1/e of its height. The conductivity is averaged over the axes. The structure is VASP's relaxed one, with no thermal motion, so the temperature enters only by the Fermi function. Spin–orbit coupling, localisation beyond the cell, and a real sample's impurities, voids and surfaces are left out.", "known_error": "It narrowly missed our bar on 93 measured amorphous metals with under 40% of Mn, Fe and Co. It was about 10% low on average, and the root-mean-square error of the logarithm was 26% (32% among films), against 53% for one constant. By a split made afterwards, the 71 that are based on transition metals give 21% against 28%, with 83% of clearly different pairs in the right order, where our bar is 85%. All ten that measure over 300 µΩ cm came out at 0.4 to 0.7 of that. Only one of the 93 held nitrogen, and none was a boride or phosphide of an early transition metal.", "cautions": ["Some of these results are doubtful; see the notes after them."], "at_300_k_microohm_cm": 143.0, "at_other_broadenings_microohm_cm": {"0.05 eV": 143.0, "0.2 eV": 141.0, "0.4 eV": 131.0}, "notes_on_the_results": {"cautions": ["In this cell, the program found no broadening at which the conductivity is level at 300 K.", "Among the checked alloys that were calculated at 100 to 200 µΩ cm, one constant did as well as this method (22%), so a small difference from another such alloy may not be real."]}}, "density_of_states": {"method": "Our sums over the same levels, in r²SCAN without spin, by our plane-wave PAW DFT code, each broadened by exp(−x²/s²) with s = 0.15 eV, and counting both spins.", "known_error": "It wasn't checked against measurements. A measured Sommerfeld coefficient is larger than the bare one, by the electrons' coupling to vibrations and spins.", "at_the_fermi_level_per_ev_and_atom": 0.64}, "run_times": ["r²SCAN ground state and Kubo–Greenwood sums in our DFT code (100 atoms): 191 s on 16 vCPUs (AMD EPYC)."]}